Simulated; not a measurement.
{"formula": "BaCuSi2O6", "space_group": "I4/mmm", "property": "phonon spectrum", "method": {"name": "harmonic phonons by finite displacements in r²SCAN", "program": "Our DFT code for the forces and phonopy 4.13 for the interpolation, with our own scripts for the force constants and sums", "known_error": "In our tests of r²SCAN, 11 of 136 crystals with a measured structure had an imaginary mode, and in 7 crystals whose lowest mode was at 20i to 73i cm⁻¹, VASP's lay within 9 cm⁻¹ of it."}, "notes": ["The force constants are from frozen waves at 4 distinct wavevectors, on a superlattice that is at least 14 Å across.", "The LO–TO splitting is from Born charges and ε∞ found by perturbation theory in our DFT code with PBEsol+U, on the crystal as relaxed in PBEsol+U, with a U of 7 eV on Cu, so the longitudinal modes and the highest frequency are less sure than the rest.", "The optical frequencies at Γ are without the shift of the longitudinal modes.", "The zone's boundary is listed only where a wave doubles the cell.", "The dispersion's lines are in the reciprocal axes of the conventional cell, and run from Γ up to the wave that doubles the primitive cell. A point with * is interpolated, which is least sure for the lowest branches, and can make a real mode imaginary. At ζ = 0 the longitudinal modes have their shift for that direction.", "A negative frequency is an imaginary one.", "Wavevectors q are in the reciprocal axes of the conventional cell.", "The remaining notes are on the crystal's structure and ground state.", "r²SCAN can choose the wrong magnetic order, or give one to a crystal that really has none."], "caution": "Some of these results are doubtful; see the notes after them.", "structure": {"cell": {"a": 7.117, "c": 10.972}, "sites": [["Ba", "4d", 0, 0.5, 0.25], ["Cu", "4e", 0, 0, 0.3762], ["Si", "8h", 0.2264, 0.2264, 0], ["O", "8i", 0.265, 0, 0], ["O", "16m", 0.1916, 0.1916, 0.3743]], "relaxed_in": "r²SCAN", "starting_structure": "a calculated one from the Materials Project"}, "values": {"has_imaginary_modes": true, "most_imaginary_frequency_cm-1": -94, "most_imaginary_at": "q = (1/2, 1/2, 0)", "highest_frequency_cm-1": 1154, "optical_frequencies_at_gamma_cm-1": [-24, 73, 77, 77, 89, 89, 96, 98, 127, 127, 160, 167, 167, 174, 186, 190, 214, 237, 237, 275, 275, 275, 308, 315, 315, 344, 344, 372, 404, 420, 420, 424, 426, 439, 460, 472, 472, 503, 553, 559, 559, 570, 630, 630, 753, 871, 916, 916, 964, 981, 981, 988, 1027, 1041, 1094, 1094, 1099], "highest_longitudinal_frequency_at_gamma_cm-1": 1154, "frequencies_at_zone_boundary_cm-1": {"q = (1/2, 1/2, 0)": [-94, -79, -39, -18, 68, 69, 71, 74, 78, 83, 99, 139, 141, 155, 158, 170, 193, 211, 218, 223, 227, 255, 274, 278, 286, 302, 311, 335, 338, 351, 355, 372, 404, 415, 448, 461, 467, 474, 498, 518, 520, 527, 544, 548, 569, 634, 645, 712, 917, 917, 927, 963, 971, 972, 989, 1039, 1042, 1100, 1111, 1137], "q = (1/2, 0, 1/2)": [-42, -27, 14, 67, 70, 72, 72, 80, 87, 98, 113, 123, 129, 141, 163, 187, 193, 193, 202, 214, 218, 239, 239, 282, 292, 311, 315, 332, 352, 366, 372, 378, 386, 418, 436, 437, 444, 480, 494, 499, 526, 537, 547, 553, 579, 615, 656, 739, 880, 905, 957, 971, 975, 976, 985, 1041, 1048, 1092, 1104, 1136], "q = (0, 0, 1)": [53, 53, 55, 55, 60, 74, 89, 89, 90, 90, 97, 102, 121, 166, 166, 175, 189, 193, 198, 222, 239, 239, 260, 260, 271, 317, 317, 327, 342, 342, 394, 396, 406, 420, 421, 421, 425, 466, 491, 491, 496, 550, 550, 569, 581, 630, 630, 762, 868, 916, 916, 972, 972, 975, 996, 1041, 1084, 1096, 1096, 1096]}, "dispersion_cm-1": {"(ζ, 0, 0)": {"ζ = 0": [-24, 0, 0, 0, 73, 77, 77, 89, 96, 98, 115, 127, 127, 160, 167, 167, 174, 186, 190, 214, 237, 238, 275, 275, 275, 308, 315, 325, 344, 344, 372, 404, 420, 424, 426, 438, 439, 460, 472, 503, 504, 553, 559, 559, 570, 630, 650, 753, 871, 916, 948, 964, 981, 981, 988, 1027, 1041, 1094, 1099, 1154], "ζ = 1/2*": [-45, -35, 19, 52, 67, 72, 73, 88, 90, 99, 110, 125, 130, 130, 163, 188, 192, 194, 202, 215, 217, 240, 243, 283, 292, 313, 315, 332, 355, 365, 371, 373, 389, 417, 433, 439, 442, 482, 498, 500, 527, 537, 543, 552, 580, 616, 655, 740, 879, 906, 957, 967, 978, 980, 981, 1041, 1048, 1092, 1104, 1139], "ζ = 1": [53, 53, 55, 55, 60, 74, 89, 89, 90, 90, 97, 102, 121, 166, 166, 175, 189, 193, 198, 222, 239, 239, 260, 260, 271, 317, 317, 327, 342, 342, 394, 396, 406, 420, 421, 421, 425, 466, 491, 491, 496, 550, 550, 569, 581, 630, 630, 762, 868, 916, 916, 972, 972, 975, 996, 1041, 1084, 1096, 1096, 1096]}, "(ζ, ζ, 0)": {"ζ = 0": [-24, 0, 0, 0, 73, 77, 77, 89, 96, 98, 115, 127, 127, 160, 167, 167, 174, 186, 190, 214, 237, 238, 275, 275, 275, 308, 315, 325, 344, 344, 372, 404, 420, 424, 426, 438, 439, 460, 472, 503, 504, 553, 559, 559, 570, 630, 650, 753, 871, 916, 948, 964, 981, 981, 988, 1027, 1041, 1094, 1099, 1154], "ζ = 1/4*": [-35, 25, 53, 59, 68, 80, 80, 82, 87, 102, 110, 117, 131, 133, 144, 162, 174, 187, 198, 205, 244, 259, 271, 280, 298, 301, 306, 339, 343, 344, 345, 402, 406, 420, 432, 443, 462, 472, 490, 500, 518, 536, 557, 561, 565, 631, 648, 733, 884, 916, 947, 966, 977, 978, 985, 1033, 1041, 1099, 1103, 1148], "ζ = 1/2": [-94, -79, -39, -18, 68, 69, 71, 74, 78, 83, 99, 139, 141, 155, 158, 170, 193, 211, 218, 223, 227, 255, 274, 278, 286, 302, 311, 335, 338, 351, 355, 372, 404, 415, 448, 461, 467, 474, 498, 518, 520, 527, 544, 548, 569, 634, 645, 712, 917, 917, 927, 963, 971, 972, 989, 1039, 1042, 1100, 1111, 1137]}, "(0, 0, ζ)": {"ζ = 0": [-24, 0, 0, 0, 73, 77, 77, 89, 89, 98, 127, 127, 134, 160, 167, 167, 174, 190, 203, 214, 237, 237, 275, 275, 275, 312, 315, 315, 344, 344, 372, 404, 420, 420, 424, 426, 439, 460, 472, 472, 503, 559, 559, 570, 583, 630, 630, 753, 871, 916, 916, 964, 981, 981, 988, 1041, 1082, 1094, 1094, 1099], "ζ = 1/2*": [18, 18, 31, 65, 71, 79, 79, 86, 86, 99, 112, 112, 130, 166, 166, 175, 189, 192, 198, 208, 238, 238, 267, 267, 274, 315, 315, 320, 343, 343, 378, 405, 415, 421, 421, 426, 429, 463, 481, 481, 499, 555, 555, 570, 582, 630, 630, 758, 869, 916, 916, 970, 976, 976, 993, 1041, 1082, 1095, 1095, 1098], "ζ = 1": [53, 53, 55, 55, 60, 74, 89, 89, 90, 90, 97, 102, 121, 166, 166, 175, 189, 193, 198, 222, 239, 239, 260, 260, 271, 317, 317, 327, 342, 342, 394, 396, 406, 420, 421, 421, 425, 466, 491, 491, 496, 550, 550, 569, 581, 630, 630, 762, 868, 916, 916, 972, 972, 975, 996, 1041, 1084, 1096, 1096, 1096]}}, "density_of_states": {"bin_width_cm-1": 100, "percent_of_modes": [14, 14, 11, 12, 12, 9, 3, 2, 2, 10, 5, 3], "percent_imaginary": 2.6}, "mean_frequency_cm-1": null, "zero_point_energy_meV_per_atom": null, "vibrational_entropy_J_per_K_mol_atoms": null, "isochoric_heat_capacity_J_per_K_mol_atoms": null}, "ground_state": {"method": "r²SCAN", "program": "our DFT code", "energy_above_hull_meV_per_atom": 7, "magnetic_order": "antiferromagnetic"}, "notes_on_the_results": {"notes": ["There are imaginary modes at 3 of the 4 wavevectors that were calculated. The lowest calculated mode is 94i cm⁻¹ at q = (1/2, 1/2, 0). It has 97% of its kinetic energy on O, and moves the atoms mostly perpendicular to c. O moves furthest. So the crystal would distort at 0 K, unless zero-point motion prevents it. Heat can make such a structure stable, which harmonic phonons can't show.", "The sums over the modes don't count as values, since they need every mode to be real. With every imaginary mode, which is 2.6% of all, taken as a real one of the same size, the sums over the zone give a mean frequency of 440 cm⁻¹, a zero-point energy of 81.9 meV per atom, and at 298 K an entropy of 20.5 and a heat capacity of 17.2 J/(K·mol of atoms). The lowest gap in the spectrum runs from 583 to 615 cm⁻¹.", "The forces are those of its calculated antiferromagnetic order at 0 K.", "The remaining notes are on the crystal's structure and ground state.", "The crystal lies 7 meV per atom above another structure of this formula, a measured one (COD 2102629) in space group I4_1/acd.", "Without a U, the gap in r²SCAN of a compound with moments on an open d shell can be several times too narrow."]}, "run_times": {"this_property": ["Our DFT code, r²SCAN single point (20 atoms, 128 k-points, spin-polarised): 58 s on 4 vCPUs (AMD EPYC).", "Our DFT code, r²SCAN single point, 45 runs (spin-polarised): from 29 s (20 atoms, 128 k-points) to 90 s (40 atoms, 64 k-points) on 16 vCPUs (AMD EPYC), summing to 48 min.", "Our DFT code, PBEsol+U single point, 5 runs (20 atoms, spin-polarised): from 9 s (3×3×3 k-mesh, light settings) to 28 s (144 k-points) on 4 vCPUs (AMD EPYC), summing to 83 s.", "Our DFT code, PBEsol+U search for the lowest filling of the orbitals, 2 runs (20 atoms, 2×2×2 k-mesh, spin-polarised, light settings): 6 to 8 s each on 4 vCPUs (AMD EPYC).", "Our DFT code, PBEsol+U relaxation (20 atoms, 75 k-points, spin-polarised, 6 steps): 17 s on 16 vCPUs (AMD EPYC).", "Our DFT code, PBEsol+U single point with band energies, 3 runs (20 atoms, 144 k-points, spin-polarised): from 15 s (bands at 27 k-points) to 22 s (bands at 43 k-points) on 16 vCPUs (AMD EPYC), summing to 54 s.", "Our DFT code, PBEsol+U DFPT permittivity and Born charges with their ground state (20 atoms, 75 k-points, 144-point k-mesh for the field's response in a reduced basis, spin-polarised): 3.6 min on 16 vCPUs (AMD EPYC).", "phonopy, phonon spectrum and thermal properties from given force constants (20 atoms): 5 s on 4 vCPUs (AMD EPYC).", "phonopy, phonon density of states from given force constants (20 atoms): 4 s on 4 vCPUs (AMD EPYC).", "phonopy, phonon dispersion from given force constants (20 atoms): 2 s on 4 vCPUs (AMD EPYC).", "Together these used 14 vCPU-hours."]}}